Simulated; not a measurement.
{"formula": "Al2SeS2", "space_group": "I4_1md", "property": "relaxed structure and formation energy", "method": {"name": "r²SCAN+rVV10", "program": "dft", "known_error": "On compounds with a large volume per atom in our tests, it missed measured formation enthalpies by 0.06 eV per atom and volumes by 1.7% on average. Its competing phases and elements may have used one too. Put on one zero, their energies agreed within 0.13 meV per atom in nine of ten, but about one magnetic run in fifty ended in another state."}, "notes": ["A learned potential took the relaxation's first steps, and DFT finished it. No distortion of lower symmetry was looked for, except any that an order of spins or orbitals brings, so the crystal may be unstable against one.", "The hull is built from a list of measured and predicted phases of these elements, in the same method. Most of those were relaxed by a learned potential and then loosely by DFT, which in a few left the potential's cell as it was.", "The formation energy is relative to fcc Al, trigonal Se and orthorhombic S₈.", "Our list of phases has no other structure of this formula, so none was compared.", "The gap in r²SCAN+rVV10 is typically 20 to 30% too narrow, by our tests."], "structure": {"cell": {"a": 6.825, "c": 10.322}, "sites": [["Al", "8b", 0, 0.2252, 0], ["Se", "4a", 0, 0, 0.6149], ["S", "8b", 0, 0.253, 0.219]], "relaxed_in": "r²SCAN+rVV10", "before_relaxation": {"source": "a calculated one, made by putting other elements into a structure from the Materials Project or the Crystallography Open Database and relaxing it with the learned potential PET-OMat", "space_group": "I4_1md", "cell": {"a": 6.915, "c": 10.488}, "sites": [["Al", "8b", 0, 0.2249, 0], ["Se", "4a", 0, 0, 0.6174], ["S", "8b", 0, 0.2552, 0.2174]]}}, "values": {"formation_energy_eV_per_atom": -1.152, "energy_above_hull_meV_per_atom": 20, "cohesive_energy_eV_per_atom": 4.42, "band_gap_eV": 3.29, "gap_is_direct": false, "least_direct_gap_eV": 3.41, "density_g_per_cm3": 2.72, "volume_Å3_per_atom": 24.04, "magnetic_order": "none", "dimensions_of_bonding": 3, "is_polar": true, "nearest_neighbours_Å": {"Al–S": 2.27, "Al–Se": 2.34}, "neighbours": {"Al": "3 S (1 at 2.27 and 2 at 2.30 Å) and 1 Se at 2.34 Å [AlS₃Se tetrahedron, angles 94 to 122°]", "Se": "2 Al at 2.34 Å (107° apart)", "S": "3 Al (1 at 2.27 and 2 at 2.30 Å)"}, "shortest_distances_of_other_pairs_Å": {"Al–Al": 3.07}, "lowest_mixture_of_other_formulas": [{"formula": "Al2S3", "space_group": "I4_1/amd", "share_of_atoms": 0.667, "formation_energy_eV_per_atom": -1.26, "structure_is_from": "the Materials Project"}, {"formula": "Al2Se3", "space_group": "Pnma", "share_of_atoms": 0.333, "formation_energy_eV_per_atom": -0.996, "structure_is_by_analogy": true}], "energy_above_that_mixture_meV_per_atom": 20}, "notes_on_the_results": {"notes": ["Through its 1 Se and 3 S, Al shares an edge with 1 Al, and corners with 5 Al (Al–S/Se–Al 102 to 107°).", "The Al₂Se₃ in the mixture lies 5 meV per atom below a measured form, which is in space group Cc (COD 2310488).", "The relaxed crystal is itself among the listed phases, one from OQMD.", "No moments survive from a start with parallel spins.", "The band gap is indirect, from a point near k = (0.39, 0.39, 0) to Γ. The least direct gap lies at Γ. Here k is in the reciprocal axes of the conventional cell."]}, "run_times": {"relaxation_and_ground_state": ["r²SCAN+rVV10 single point, 2 runs (10 atoms): 19 s (75 k-points, spin-polarised) and 22 s (200 k-points) on 4 vCPUs (AMD EPYC).", "r²SCAN+rVV10 relaxation (10 atoms, 75 k-points, 5 steps): 32 s on 4 vCPUs (AMD EPYC).", "r²SCAN+rVV10 single point with band energies, 2 runs (10 atoms, 75 k-points): 15 s (bands at 10 k-points) and 30 s (bands at 35 k-points) on 4 vCPUs (AMD EPYC).", "Together these used 7.9 vCPU-minutes."]}}